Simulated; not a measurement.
{"formula": "CoP", "space_group": "Pnma", "property": "orbital make-up of the electronic states", "method": {"name": "r²SCAN, with Löwdin's projections of the states", "program": "our DFT code", "known_error": "In our tests on 61 crystals, our DFT code and VASP agreed within 0.05 eV on a centre and 1 point on a share nine times in ten, but another choice of orbitals often changes a share by 10 to 60% of itself, and typically moves a centre by 0.1 eV, or by 0.3 for an early metal's d and 0.7 for a metal's p."}, "notes": ["Our DFT code projects the states on free atoms' orbitals, made orthogonal by Löwdin's method, and our own script averages over energy, so counts and shares are approximate.", "A shell's centre is the mean energy of the middle 80% of its filled states, over all its element's atoms, and its marks are the means around their 10% and 90% points. Its count includes its share of the bonds, so a formally empty shell has one too.", "Energies are from the Fermi level, and states are counted down to −12 eV, or −17 for P 3p. A shell may have gaps between its marks, so its centre is a mean and needn't be a level. Weight in a distant band can pull a mark far out, and the centre too.", "Densities of states are of both spins, and are converged to about 5%, except beside narrow peaks and in dips. Those at the Fermi level are averaged over about 0.1 eV, so beside a steep edge they take in its tail.", "The rest of the states lies in shells that aren't named, such as most elements' outer s, or in no orbital, as between the atoms. Most metals' empty p shells aren't projected on, so their neighbours' counts and shares take in part of that weight."], "caution": "The crystal's structure or ground state is in some doubt; see the notes after the results.", "structure": {"cell": {"a": 5.004, "b": 3.259, "c": 5.546}, "sites": [["Co", "4c", -0.0016, 0.25, 0.2014], ["P", "4c", 0.1923, 0.25, 0.581]], "relaxed_in": "r²SCAN", "starting_structure": "a measured one from the Crystallography Open Database"}, "values": {"filled_shells": {"Co 3d": {"electrons_per_atom": 8.0, "centre_eV": -2.77, "lower_mark_eV": -5.4, "upper_mark_eV": -1.2}, "P 3p": {"electrons_per_atom": 3.6, "centre_eV": -5.55, "lower_mark_eV": -9.1, "upper_mark_eV": -2.7}}, "states_at_the_fermi_level_per_eV_per_atom": 0.31, "mean_states_per_eV_per_atom_in_ranges_from_the_fermi_level": {"−1.5 to 0 eV": 0.57, "−0.3 to 0 eV": 0.31, "0 to 0.3 eV": 0.39, "0 to 1.5 eV": 0.52}, "shares_at_the_fermi_level_percent": {"Co 3d": 65, "P 3p": 26, "the rest": 9}, "states_at_the_fermi_level_per_eV_per_atom_of_its_element": {"Co 3d": 0.4, "P 3p": 0.16}}, "ground_state": {"method": "r²SCAN", "program": "our DFT code", "energy_above_hull_meV_per_atom": 0, "magnetic_order": "ferromagnetic"}, "notes_on_the_results": {"notes": ["Within 1.5 eV of the Fermi level the density of states, per eV and atom and averaged over about 0.1 eV, is highest (1.77) at the lower end of that range. Within 1.5 eV of the Fermi level it is lowest (0.26) at −0.85 eV.", "The remaining notes are on the crystal's structure and ground state.", "Learned potentials relaxed some other structures of this formula and put them higher, and DFT didn't calculate them, so one may still be lower.", "DFT often gives a metal weak moments that the real one lacks, so this one's may not be real."]}, "run_times": {"this_property": ["Our DFT code, r²SCAN single point with density of states (8 atoms, 539 k-points, 3,120-point k-mesh for the density of states, spin-polarised): 54 s on 16 vCPUs (AMD EPYC)."]}}